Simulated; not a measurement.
{"formula": "ScZrSb2", "space_group": "I4_1/amd", "property": "relaxed structure and formation energy", "method": {"name": "r²SCAN+rVV10", "program": "dft"}, "notes": ["A learned potential took the relaxation's first steps, and DFT finished it. No distortion of lower symmetry was looked for, except any that an order of spins or orbitals brings, so the crystal may be unstable against one.", "The values with spin–orbit coupling rest on a further run, with no atom moved. All the others leave it out.", "The hull is built from a list of measured and predicted phases of these elements, in the same method. Most of those were relaxed by a learned potential and then loosely by DFT, which in a few left the potential's cell as it was.", "In our tests the cohesive energies of 22 transition metals missed by 0.4 eV per atom on average, and a compound carries its elements' errors in proportion.", "The states at the Fermi level are averaged over about 0.1 eV.", "The formation energy is relative to hcp Sc (ferromagnetic in r²SCAN+rVV10, unlike the real metal; the moments lower that metal by about 40 meV per Sc atom), ω-Zr (lower in r²SCAN+rVV10 than its usual form) and rhombohedral Sb.", "Our list of phases has no other structure of this formula, so none was compared."], "structure": {"origin_choice": 2, "cell": {"a": 5.827, "c": 11.689}, "sites": [["Sc", "4a", 0, 0.75, 0.125], ["Zr", "4b", 0, 0.25, 0.375], ["Sb", "8e", 0, 0.25, 0.1236]], "relaxed_in": "r²SCAN+rVV10", "before_relaxation": {"source": "a calculated one from the Alexandria database", "space_group": "I4_1/amd", "origin_choice": 2, "cell": {"a": 5.865, "c": 11.719}, "sites": [["Sc", "4a", 0, 0.75, 0.125], ["Zr", "4b", 0, 0.25, 0.375], ["Sb", "8e", 0, 0.25, 0.1235]]}}, "values": {"formation_energy_eV_per_atom": -0.93, "energy_above_hull_meV_per_atom": 53, "cohesive_energy_eV_per_atom": 4.88, "band_gap_eV": 0.0, "states_at_fermi_level_per_eV_per_atom": 0.48, "unenhanced_sommerfeld_coefficient_mJ_per_K2_per_mol_of_atoms": 1.13, "density_g_per_cm3": 6.36, "volume_Å3_per_atom": 24.8, "magnetic_order": "none", "formation_energy_with_spin_orbit_eV_per_atom": -0.931, "band_gap_with_spin_orbit_eV": 0.0, "states_at_fermi_level_with_spin_orbit_per_eV_per_atom": 0.48, "dimensions_of_bonding": 3, "is_polar": false, "nearest_neighbours_Å": {"Sc–Sb": 2.91, "Zr–Sb": 2.91}, "neighbours": {"Sc": "6 Sb at 2.91 Å [octahedron]", "Zr": "6 Sb (4 at 2.91 and 2 at 2.94 Å) [octahedron]", "Sb": "3 Sc at 2.91 Å and 3 Zr (2 at 2.91 and 1 at 2.94 Å)"}, "lowest_mixture_of_other_formulas": [{"formula": "ScSb", "space_group": "Fm-3m", "share_of_atoms": 0.5, "formation_energy_eV_per_atom": -1.13, "structure_is_from": "the Materials Project"}, {"formula": "ZrSb", "space_group": "P2_13", "share_of_atoms": 0.5, "formation_energy_eV_per_atom": -0.836, "structure_is_from": "the Materials Project"}], "energy_above_that_mixture_meV_per_atom": 53}, "notes_on_the_results": {"notes": ["No lower state came from starting with parallel or opposed spins."], "on_the_method": {"known_error": "On compounds with a large volume per atom in our tests, it missed measured formation enthalpies by 0.06 eV per atom and volumes by 1.7% on average. Its competing phases and elements may have used any of our builds. Put on one zero, their energies agreed within 0.13 meV per atom in nine of ten, but about one magnetic run in fifty ended in another state."}}, "run_times": {"relaxation_and_ground_state": ["The learned potential PET-MAD, first guess at the structure, which DFT may not use (8 atoms): 10 s on 4 vCPUs (AMD EPYC).", "r²SCAN+rVV10 single point, 8 runs (8 atoms): from 10 s (144 k-points, light settings) to 31 s (432 k-points) on 4 vCPUs (Intel Xeon), summing to 2.6 min.", "r²SCAN+rVV10 single point, 3 runs (16 atoms, spin-polarised, light settings): from 15 s to 24 s (both of those: 72 k-points) on 16 vCPUs (Intel Xeon), summing to 59 s.", "r²SCAN+rVV10 relaxation (8 atoms, 200 k-points, 5 steps): 13 s on 16 vCPUs (Intel Xeon).", "r²SCAN+rVV10 single point with band energies (8 atoms, 245 k-points, bands at 105 k-points): 10 s on 16 vCPUs (Intel Xeon).", "r²SCAN+rVV10 single point with density of states (8 atoms, 5×5×5 k-mesh, 10×10×10 k-mesh for the density of states): 13 s on 16 vCPUs (Intel Xeon).", "r²SCAN+rVV10+SOC single point with density of states (8 atoms, 5×5×5 k-mesh, 10×10×10 k-mesh for the density of states): 28 s on 16 vCPUs (Intel Xeon).", "Together these used 44 vCPU-minutes."]}}